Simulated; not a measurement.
{"series": "Wet etching by Br₂, as an oxidant, with 3 further water molecules: GeH₂(OH) bound to a chalcogen", "what_changes": "the group that leaves", "about": "These values are gathered from the members' own records, and the series may have further members that aren't given here. A pair of members is compared in the methods that have both. The methods disagree on it if two put it in opposite orders, each by more than any stated margin, and it's otherwise too close to tell if one is within that margin. Signs are counted likewise. A percentage is null where the mean size is within the margin. Agreement between methods doesn't show that they're right.", "quantities": [{"quantity": "the free-energy barrier at 25 °C, in kJ/mol, as the largest rise from the separate reactants, their complex or an intermediate", "methods_and_checks": ["Each cluster is a free molecule, whose name gives the bond that breaks after a dash, or as atoms 1 and 2 of its SMILES, and one step's rate isn't a film's etch rate. The functionals' values are def2-TZVPD single points by PySCF 2.15.1, in SMD water unless another continuum is named, on B3LYP-D4's structures, which a learned potential proposed, and with B3LYP-D4's vibrations. Any CCSD(T) is Psi4 1.11's DLPNO, with MP2's correction to the basis limit and ωB97M-V's solvation. The separate reactants are the cluster alone, and the etchant with its waters, each at 1 mol/L but for water, which is pure. Every method's barrier is along the path whose top is the lowest found by ωB97M-V, though it may start from a minimum beside that path, and every method's highest free energy is on that same path, which needn't be the lowest by the other methods. These calculations missed their check against measurements. ωB97M-V's barriers are 13 kJ/mol (17%) off on average for molecules in water, and order 49 of 53 clearly different pairs rightly, but its differences are about as far off as the measured ones are large. Against films' etch rates it's 27 kJ/mol (30%) off for Si, Ge and their compounds, and 44 (54%) too low for metals' oxides. It orders only 24 of 35 clear pairs of films rightly, and wrongly makes nitride faster than silica in dilute HF, and Ge slower than Si in H₂O₂.", "The products' complex is the lowest oxidised form that was found, which may lie further steps beyond the last saddle."], "members": [{"member": "GeH₂(OH)–SGeH₃", "note": "Oxidation in several steps. Its record lists a doubt.", "ωB97M-V": 31.2, "PBE0-D3(BJ)": 26.5, "r²SCAN-D4": 32.7, "LC-ωPBE-D3(BJ)": 38.9, "ωB97M-V in C-PCM": 41.1}, {"member": "GeH₂(OH)–TeGeH₃", "note": "Oxidation in several steps. Its record lists a doubt.", "ωB97M-V": 28.0, "PBE0-D3(BJ)": 23.0, "r²SCAN-D4": 29.6, "LC-ωPBE-D3(BJ)": 24.0, "ωB97M-V in C-PCM": 35.2}], "agreement": {"margin": 4.0, "all methods": {"on_each_member's_sign": {"agree": 2, "disagree": 0}, "on_each_pair's_order": {"agree": 0, "disagree": 0, "too_close_to_tell": 1}}, "PBE0-D3(BJ) against ωB97M-V": {"on_each_member's_sign": {"agree": 2, "disagree": 0}, "on_each_pair's_order": {"agree": 0, "disagree": 0, "too_close_to_tell": 1}, "mean_difference": -4.85, "mean_absolute_difference_as_percent_of_the_mean_size": 16.4, "mean_absolute_difference_in_changes_between_members_as_percent_of_their_mean_size": null}, "r²SCAN-D4 against ωB97M-V": {"on_each_member's_sign": {"agree": 2, "disagree": 0}, "on_each_pair's_order": {"agree": 0, "disagree": 0, "too_close_to_tell": 1}, "mean_difference": 1.55, "mean_absolute_difference_as_percent_of_the_mean_size": 5.2, "mean_absolute_difference_in_changes_between_members_as_percent_of_their_mean_size": null}, "LC-ωPBE-D3(BJ) against ωB97M-V": {"on_each_member's_sign": {"agree": 2, "disagree": 0}, "on_each_pair's_order": {"agree": 0, "disagree": 0, "too_close_to_tell": 1}, "mean_difference": 1.85, "mean_absolute_difference_as_percent_of_the_mean_size": 19.8, "mean_absolute_difference_in_changes_between_members_as_percent_of_their_mean_size": null}, "ωB97M-V in C-PCM against ωB97M-V": {"on_each_member's_sign": {"agree": 2, "disagree": 0}, "on_each_pair's_order": {"agree": 0, "disagree": 0, "too_close_to_tell": 1}, "mean_difference": 8.55, "mean_absolute_difference_as_percent_of_the_mean_size": 28.9, "mean_absolute_difference_in_changes_between_members_as_percent_of_their_mean_size": null}}}, {"quantity": "the path's highest free energy above the separate reactants at 25 °C, in kJ/mol", "methods_and_checks": ["Each cluster is a free molecule, whose name gives the bond that breaks after a dash, or as atoms 1 and 2 of its SMILES, and one step's rate isn't a film's etch rate. The functionals' values are def2-TZVPD single points by PySCF 2.15.1, in SMD water unless another continuum is named, on B3LYP-D4's structures, which a learned potential proposed, and with B3LYP-D4's vibrations. Any CCSD(T) is Psi4 1.11's DLPNO, with MP2's correction to the basis limit and ωB97M-V's solvation. The separate reactants are the cluster alone, and the etchant with its waters, each at 1 mol/L but for water, which is pure. Every method's barrier is along the path whose top is the lowest found by ωB97M-V, though it may start from a minimum beside that path, and every method's highest free energy is on that same path, which needn't be the lowest by the other methods. These calculations missed their check against measurements. ωB97M-V's barriers are 13 kJ/mol (17%) off on average for molecules in water, and order 49 of 53 clearly different pairs rightly, but its differences are about as far off as the measured ones are large. Against films' etch rates it's 27 kJ/mol (30%) off for Si, Ge and their compounds, and 44 (54%) too low for metals' oxides. It orders only 24 of 35 clear pairs of films rightly, and wrongly makes nitride faster than silica in dilute HF, and Ge slower than Si in H₂O₂.", "The products' complex is the lowest oxidised form that was found, which may lie further steps beyond the last saddle."], "members": [{"member": "GeH₂(OH)–SGeH₃", "ωB97M-V": 31.2, "PBE0-D3(BJ)": 26.5, "r²SCAN-D4": 32.7, "LC-ωPBE-D3(BJ)": 38.9, "ωB97M-V in C-PCM": 41.1}, {"member": "GeH₂(OH)–TeGeH₃", "ωB97M-V": 28.0, "PBE0-D3(BJ)": 23.0, "r²SCAN-D4": 29.6, "LC-ωPBE-D3(BJ)": 24.0, "ωB97M-V in C-PCM": 35.2}], "agreement": {"margin": 4.0, "all methods": {"on_each_member's_sign": {"agree": 2, "disagree": 0}, "on_each_pair's_order": {"agree": 0, "disagree": 0, "too_close_to_tell": 1}}, "PBE0-D3(BJ) against ωB97M-V": {"on_each_member's_sign": {"agree": 2, "disagree": 0}, "on_each_pair's_order": {"agree": 0, "disagree": 0, "too_close_to_tell": 1}, "mean_difference": -4.85, "mean_absolute_difference_as_percent_of_the_mean_size": 16.4, "mean_absolute_difference_in_changes_between_members_as_percent_of_their_mean_size": null}, "r²SCAN-D4 against ωB97M-V": {"on_each_member's_sign": {"agree": 2, "disagree": 0}, "on_each_pair's_order": {"agree": 0, "disagree": 0, "too_close_to_tell": 1}, "mean_difference": 1.55, "mean_absolute_difference_as_percent_of_the_mean_size": 5.2, "mean_absolute_difference_in_changes_between_members_as_percent_of_their_mean_size": null}, "LC-ωPBE-D3(BJ) against ωB97M-V": {"on_each_member's_sign": {"agree": 2, "disagree": 0}, "on_each_pair's_order": {"agree": 0, "disagree": 0, "too_close_to_tell": 1}, "mean_difference": 1.85, "mean_absolute_difference_as_percent_of_the_mean_size": 19.8, "mean_absolute_difference_in_changes_between_members_as_percent_of_their_mean_size": null}, "ωB97M-V in C-PCM against ωB97M-V": {"on_each_member's_sign": {"agree": 2, "disagree": 0}, "on_each_pair's_order": {"agree": 0, "disagree": 0, "too_close_to_tell": 1}, "mean_difference": 8.55, "mean_absolute_difference_as_percent_of_the_mean_size": 28.9, "mean_absolute_difference_in_changes_between_members_as_percent_of_their_mean_size": null}}}, {"quantity": "the free energy of the whole reaction with the neutral reagent, between separate molecules with no explicit water at 25 °C, in kJ/mol", "methods_and_checks": ["Each cluster is a free molecule, whose name gives the bond that breaks after a dash, or as atoms 1 and 2 of its SMILES, and one step's rate isn't a film's etch rate. The functionals' values are def2-TZVPD single points by PySCF 2.15.1, in SMD water unless another continuum is named, on B3LYP-D4's structures, which a learned potential proposed, and with B3LYP-D4's vibrations. Any CCSD(T) is Psi4 1.11's DLPNO, with MP2's correction to the basis limit and ωB97M-V's solvation. The separate reactants are the cluster alone, and the etchant with its waters, each at 1 mol/L but for water, which is pure.", "Against eight measured equilibria, ωB97M-V's net reactions are 28 kJ/mol (109%) too favourable for the four in which HF replaces a borate's OH, and 6 (47%) off on average for the rest."], "members": [{"member": "GeH₂(OH)–SGeH₃", "ωB97M-V": -74.7, "PBE0-D3(BJ)": -72.3, "r²SCAN-D4": -74.1, "LC-ωPBE-D3(BJ)": -71.2, "CCSD(T)": -70.8, "ωB97M-V in C-PCM": -68.7}, {"member": "GeH₂(OH)–SeGeH₃", "ωB97M-V": -102.0, "PBE0-D3(BJ)": -98.6, "r²SCAN-D4": -100.6, "LC-ωPBE-D3(BJ)": -98.5, "CCSD(T)": -98.6, "ωB97M-V in C-PCM": -92.6}, {"member": "GeH₂(OH)–TeGeH₃", "ωB97M-V": -151.3, "PBE0-D3(BJ)": -145.3, "r²SCAN-D4": -149.0, "LC-ωPBE-D3(BJ)": -149.0, "CCSD(T)": -145.9, "ωB97M-V in C-PCM": -139.1}], "agreement": {"margin": 4.0, "all methods": {"on_each_member's_sign": {"agree": 3, "disagree": 0}, "on_each_pair's_order": {"agree": 3, "disagree": 0}}, "PBE0-D3(BJ) against ωB97M-V": {"on_each_member's_sign": {"agree": 3, "disagree": 0}, "on_each_pair's_order": {"agree": 3, "disagree": 0}, "mean_difference": 3.93, "mean_absolute_difference_as_percent_of_the_mean_size": 3.6, "mean_absolute_difference_in_changes_between_members_as_percent_of_their_mean_size": 4.7}, "r²SCAN-D4 against ωB97M-V": {"on_each_member's_sign": {"agree": 3, "disagree": 0}, "on_each_pair's_order": {"agree": 3, "disagree": 0}, "mean_difference": 1.43, "mean_absolute_difference_as_percent_of_the_mean_size": 1.3, "mean_absolute_difference_in_changes_between_members_as_percent_of_their_mean_size": 2.2}, "LC-ωPBE-D3(BJ) against ωB97M-V": {"on_each_member's_sign": {"agree": 3, "disagree": 0}, "on_each_pair's_order": {"agree": 3, "disagree": 0}, "mean_difference": 3.1, "mean_absolute_difference_as_percent_of_the_mean_size": 2.8, "mean_absolute_difference_in_changes_between_members_as_percent_of_their_mean_size": 1.6}, "CCSD(T) against ωB97M-V": {"on_each_member's_sign": {"agree": 3, "disagree": 0}, "on_each_pair's_order": {"agree": 3, "disagree": 0}, "mean_difference": 4.23, "mean_absolute_difference_as_percent_of_the_mean_size": 3.9, "mean_absolute_difference_in_changes_between_members_as_percent_of_their_mean_size": 2.6}, "ωB97M-V in C-PCM against ωB97M-V": {"on_each_member's_sign": {"agree": 3, "disagree": 0}, "on_each_pair's_order": {"agree": 3, "disagree": 0}, "mean_difference": 9.2, "mean_absolute_difference_as_percent_of_the_mean_size": 8.4, "mean_absolute_difference_in_changes_between_members_as_percent_of_their_mean_size": 8.1}}}]}